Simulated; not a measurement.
{"formula": "NbPd3", "space_group": "I4/mmm", "property": "phonon-limited electrical resistivity", "method": {"name": "Harmonic phonons and their coupling to the electrons by linear response in r²SCAN, without spin–orbit coupling, and then the Boltzmann equation, whose result our own script scales to the converged plasma energy", "program": "dft", "known_error": "In our tests it gave 0.35 to 1.6 times the measured resistivities of 37 compounds, and typically 0.85 times."}, "notes": ["The mesh of phonons stands for a supercell 11 Å wide. The electrons' smearing of 0.4 eV, with which the phonons were calculated, can hide a weak charge-density wave. For the sums over the Fermi surface, the phonons and their coupling were interpolated onto a much denser mesh.", "The resistivity that is given without an axis is the inverse of the conductivity's mean over directions, the mean free path is a mean too, and the plasma energy a root mean square.", "In our tests on 20 superconductors, λ in r²SCAN was typically 1.5 times the value inferred from experiment."], "caution": "Some of these results are doubtful; see the notes after them.", "structure": {"cell": {"a": 3.901, "c": 8.027}, "sites": [["Nb", "2a", 0, 0, 0], ["Pd", "2b", 0, 0, 0.5], ["Pd", "4d", 0, 0.5, 0.25]], "relaxed_in": "r²SCAN", "starting_structure": "a measured one from the Crystallography Open Database"}, "values": {"resistivity_300K_microohm_cm": 13, "resistivity_by_axis_300K_microohm_cm": {"a": 11, "c": 20}, "resistivity_rise_300K_percent_per_K": 0.36, "resistivity_77K_microohm_cm": 2.0, "resistivity_of_8nm_wire_along_best_of_three_axes_300K_microohm_cm": 23, "current_weighted_mean_free_path_300K_nm": 12, "drude_lifetime_300K_fs": 18, "electronic_thermal_conductivity_by_wiedemann_franz_300K_W_per_m_K": 56, "plasma_energy_eV": 4.5, "plasma_energy_by_axis_eV": {"a": 4.9, "c": 3.6}, "root_mean_square_fermi_speed_1e6_m_per_s": 0.51, "states_of_both_spins_at_fermi_level_per_eV_per_atom": 0.45, "electron_phonon_coupling_lambda": 0.25, "transport_electron_phonon_coupling": 0.24, "phonon_energy_below_which_half_of_the_transport_coupling_lies_meV": 18, "phonon_energy_below_which_half_of_the_resistivity_at_77K_lies_meV": 17}, "ground_state": {"method": "r²SCAN", "program": "dft", "energy_above_hull_meV_per_atom": 0, "magnetic_order": "none"}, "notes_on_the_results": {"notes": ["In μΩ cm, the resistivity is 1207 times the transport coupling, λ_tr, over the square of the plasma energy in eV, times 0.96 for how fully 300 K excites the phonons, and times 0.95 for the rest: the current favours the states that scatter least, and the bands change within kT of the Fermi level. The rise with temperature and the value at 77 K are by Ziman's formula, which at 77 K lay 10 to 80% above the full Boltzmann equation in our tests.", "The wire is a square one along a, the best of three directions at right angles, whose walls scatter every electron diffusely. Wires in other directions may differ: in our two tests on cubic metals, they gave up to 7% more in NiAl, and about twice as much in ReO₃.", "The mean free path isn't scaled to the converged plasma energy, and its convergence with the mesh for the Fermi surface wasn't checked. With an eighth of the points on the mesh for the Fermi surface, the resistivity comes out within 1%, and the wire's differs by under 1%. The full mesh's density of states is within 3% of the converged one. The phonons' own mesh wasn't refined. At q = (0.5, 0, 0.5) in the reciprocal axes of the cell that is given, where a distortion would double the primitive cell, the phonons are merely interpolated, so an instability there could be missed."]}, "run_times": {"this_property": ["r²SCAN single point (4 atoms, 128 k-points): 7 s on 4 vCPUs (AMD EPYC).", "r²SCAN relaxation (4 atoms, 600 k-points, 4 steps): 9 s on 4 vCPUs (AMD EPYC).", "r²SCAN relaxation (4 atoms, 3,456 k-points, 4 steps): 8 s on 16 vCPUs (AMD EPYC).", "r²SCAN DFPT electron–phonon coupling with its ground state, Boltzmann resistivity and Eliashberg equations (4 atoms, 432 k-points, 16-point q-mesh, 8,192-point fine k- and q-mesh): 64 min on 16 vCPUs (AMD EPYC).", "Together these used 17 vCPU-hours."]}}